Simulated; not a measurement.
{"material": "amorphous SiO₂/largely crystalline HfO₂ with an oxide layer of 75% La and 25% Zr", "family": "dipole layers between amorphous silica and largely crystalline hafnia", "design": {"dopant": "La", "codopant": "Zr", "share": 25}, "added_cations_1e14_per_cm2": {"La": 5.44, "Zr": 1.81}, "method": "Learned potentials made this structure. NEP89 quenched the two films, and PET-MAD relaxed them, and then, with every mass set to 25 u, melted the middle of the stack at 5000 K, held it at 3200 K for 4.5 ps, cooled it to 1400 K in 9 ps and then to 100 K, and relaxed it. r²SCAN at 500 eV (PAW, Γ point, dipole correction) then relaxed it for up to 12 steps, towards 0.12 eV/Å. Atoms tagged 0 stayed where the potentials put them, and those tagged 2 moved as one body. The undoped stacks' and crystalline oxides' values were calculated beforehand in the DFT code, with the same PAW files. A threshold shift is the vacuum step of a blank, which is the same stack with a layer of HfO₂, less this stack's.", "check_against_measurements": "This method missed its check: for six elements, differences between mean shifts were 0.32 V off, where 0.25 was allowed and predicting no change gives 0.44. That supports a large change's direction, and not its size. The other quantities are unchecked. No measured shift was compared for Zr.", "limits": "There is no silicon channel, gate metal or fixed charge, and the layer was put at the interface by hand. The potentials have no explicit long-range electrostatics. PET-MAD's energies favour large dipoles more than r²SCAN's do, so it probably exaggerates differences between layers. The slab's free faces can set its gap. The melt's height is fixed by an assumed volume for each oxide, which the added thickness mostly repeats.", "note": "This is one small glass. Its step scatters from glass to glass by 0.6 to 1.2 V, depending on the layer, so only the mean of many is a prediction. A state's shares are as the DFT code divides it among the atoms, and another division would give other shares.", "zero_of_the_shifts": "The blank only adds HfO₂ to HfO₂, which should shift nothing, yet its vacuum step lies 0.26 ± 0.05 V from that of the stack with no layer, for an unknown cause. So the zero of these shifts is unsure by about that much, and those from the blank were mostly more negative than the measured ones.", "threshold_shift_of_all_cells_V": {"mean": -0.582, "standard_error": 0.071, "cells": 128, "mean_from_the_stack_with_no_layer": -0.317}, "r2SCAN": {"vacuum_step_hafnia_less_silica_eV": -1.091, "slab_gap_eV": 3.996, "highest_filled_state_shares": {"Si": 0.0, "O": 0.95, "Hf": 0.05, "La": 0.0, "Zr": 0.0}, "lowest_empty_state_shares": {"Si": 0.0, "O": 0.42, "Hf": 0.56, "La": 0.01, "Zr": 0.0}, "threshold_shift_V": -0.841, "largest_force_left_eV_per_angstrom": 0.112, "dopants": {"La": {"effective_coordination_number": 4.88, "oxygen_bond_angstrom": 2.402, "share_of_its_oxygens_on_Si": 0.48, "share_of_its_oxygens_on_Hf": 0.48}, "Zr": {"effective_coordination_number": 5.41, "oxygen_bond_angstrom": 2.099, "share_of_its_oxygens_on_Si": 0.3, "share_of_its_oxygens_on_Hf": 0.6}}, "Si_O_Si_bridges": 41, "oxygens_on_one_Si": 14, "O_O_bonds": 0}, "structure_from_the_learned_potentials": {"cell_angstrom": [10.5, 10.5, 30.0], "elements": "Si O O O O Si Si O O O Si O Si O O Si Si O Si Si O O O O O O O Si O O Si O O O O O O O Si O Si Si O O Si O Si O O O O Si O O O O Si O O O Si O O Si O O Si O O Si Si Si O Hf Hf O O O O O O O O Hf O Hf O O O O O Hf O Hf O Hf O O O O O Hf Hf O O Hf Hf O O O O O Hf Hf O O O O Hf Hf O O O O Hf Hf O O O O Hf Hf O O Hf Hf O Hf Hf O O O Hf O O O O La La O La O La O La O O O La O Zr O Zr O O", "tags": "000001011011011100101010101100101100001101100101011011011110000110100100221222121111112221212121122121112212111222111122122112111222222112212211111111111111111111111", "positions_angstrom": [[2.89, 8.423, 6.066], [7.888, 6.806, 6.414], [8.286, 2.009, 7.392], [9.665, 8.575, 5.918], [4.387, 8.602, 5.49], [3.436, 4.755, 17.471], [6.776, 9.222, 8.947], [4.084, 3.56, 10.04], [4.393, 6.358, 14.561], [8.072, 8.752, 8.083], [9.164, 0.436, 12.644], [9.403, 4.629, 11.067], [1.938, 3.24, 7.133], [7.052, 0.027, 9.849], [6.074, 7.001, 12.5], [8.737, 5.8, 10.208], [1.843, 8.073, 8.607], [3.144, 2.26, 6.653], [6.0, 6.822, 10.89], [1.388, 6.0, 6.608], [5.866, 2.097, 10.852], [4.971, 0.527, 5.901], [1.493, 2.618, 10.921], [1.742, 9.541, 5.708], [7.119, 5.734, 10.508], [8.966, 5.626, 8.602], [9.251, 7.284, 10.819], [5.71, 7.109, 14.08], [0.643, 9.047, 8.066], [0.4, 2.81, 6.829], [0.785, 1.217, 10.286], [2.182, 4.626, 6.37], [0.568, 8.053, 12.828], [9.258, 1.309, 14.029], [7.006, 9.18, 5.656], [5.868, 2.868, 6.345], [1.496, 6.551, 8.139], [10.315, 5.756, 6.31], [3.023, 6.658, 10.98], [6.313, 8.157, 10.057], [8.16, 8.385, 6.489], [6.582, 0.718, 11.228], [5.691, 10.316, 12.243], [10.125, 0.452, 6.438], [8.85, 5.644, 6.979], [1.937, 0.124, 10.278], [0.329, 9.528, 6.528], [4.516, 6.373, 10.425], [4.987, 1.571, 8.404], [7.9, 1.205, 12.001], [2.23, 7.858, 10.16], [9.874, 1.693, 7.41], [8.7, 7.451, 17.048], [3.074, 7.307, 12.434], [2.157, 7.042, 5.63], [0.968, 0.012, 14.589], [5.329, 10.255, 13.862], [2.265, 5.183, 10.946], [10.405, 0.73, 11.637], [5.635, 9.435, 7.82], [4.702, 1.822, 6.812], [6.578, 3.609, 8.706], [3.113, 8.473, 7.683], [9.551, 7.723, 12.371], [8.109, 9.957, 15.98], [1.97, 3.516, 8.718], [2.472, 3.724, 10.206], [10.328, 1.296, 8.895], [8.047, 4.34, 6.515], [5.375, 2.759, 9.472], [7.188, 3.207, 7.237], [5.518, 9.542, 6.207], [3.474, 2.084, 22.682], [10.473, 0.614, 24.075], [3.21, 4.926, 20.427], [6.969, 2.083, 22.686], [5.218, 4.571, 24.452], [5.224, 7.012, 24.503], [8.137, 4.403, 17.737], [5.225, 9.82, 24.448], [1.652, 8.757, 20.862], [5.987, 6.662, 17.542], [0.086, 8.885, 18.843], [3.531, 10.194, 20.369], [7.112, 1.827, 17.536], [10.281, 4.86, 20.368], [10.47, 4.611, 22.495], [10.468, 7.335, 22.69], [10.478, 9.862, 22.491], [8.4, 0.769, 20.001], [1.726, 9.818, 24.446], [6.885, 10.041, 20.427], [3.471, 4.612, 22.496], [1.716, 2.15, 19.039], [10.471, 2.086, 22.689], [5.096, 7.372, 19.198], [10.47, 1.163, 18.836], [3.472, 7.332, 22.692], [8.719, 4.571, 24.45], [4.852, 4.198, 16.873], [6.976, 7.331, 22.683], [1.686, 7.599, 19.244], [8.924, 7.594, 19.089], [5.3, 0.688, 20.425], [1.726, 1.759, 24.498], [3.474, 0.613, 24.073], [0.642, 1.854, 15.342], [8.717, 7.015, 24.51], [1.678, 6.11, 20.633], [3.319, 6.152, 18.416], [8.963, 3.323, 20.624], [3.478, 9.857, 22.491], [6.972, 5.865, 24.079], [8.72, 3.201, 22.977], [1.746, 3.436, 20.82], [3.19, 3.711, 18.738], [8.773, 6.113, 20.335], [8.899, 9.298, 12.773], [6.97, 0.616, 24.077], [8.721, 8.451, 22.974], [1.716, 0.763, 20.618], [1.719, 4.567, 24.451], [8.725, 9.824, 24.442], [0.147, 3.688, 18.664], [7.797, 1.518, 15.712], [1.721, 8.448, 22.974], [3.758, 10.404, 14.05], [8.808, 8.842, 20.818], [3.306, 0.894, 18.738], [5.219, 1.764, 24.505], [5.22, 3.203, 22.977], [5.224, 8.449, 22.976], [1.715, 7.01, 24.504], [6.972, 9.861, 22.494], [10.467, 5.863, 24.08], [8.82, 2.434, 18.746], [4.98, 5.826, 20.388], [1.722, 3.201, 22.975], [3.468, 5.863, 24.082], [2.294, 4.804, 16.376], [8.719, 1.764, 24.504], [6.973, 4.609, 22.495], [10.398, 10.271, 20.363], [7.006, 8.556, 18.913], [0.45, 3.71, 14.433], [5.218, 8.648, 20.851], [9.078, 6.566, 13.395], [2.192, 5.872, 14.184], [8.963, 4.147, 13.195], [0.163, 6.334, 18.646], [10.312, 5.07, 16.74], [3.445, 8.615, 18.988], [10.073, 8.706, 15.281], [5.83, 8.753, 14.426], [4.439, 1.165, 16.849], [6.886, 6.627, 15.128], [7.486, 3.61, 15.083], [6.076, 0.918, 14.716], [2.181, 9.672, 12.433], [5.329, 9.635, 17.088], [6.698, 4.953, 16.515], [9.588, 2.156, 16.551], [6.814, 8.463, 16.596], [0.828, 6.912, 15.609], [1.97, 1.963, 16.781]]}, "structure_after_r2SCAN": {"cell_angstrom": [10.5, 10.5, 30.0], "elements": "Si O O O O Si Si O O O Si O Si O O Si Si O Si Si O O O O O O O Si O O Si O O O O O O O Si O Si Si O O Si O Si O O O O Si O O O O Si O O O Si O O Si O O Si O O Si Si Si O Hf Hf O O O O O O O O Hf O Hf O O O O O Hf O Hf O Hf O O O O O Hf Hf O O Hf Hf O O O O O Hf Hf O O O O Hf Hf O O O O Hf Hf O O O O Hf Hf O O Hf Hf O Hf Hf O O O Hf O O O O La La O La O La O La O O O La O Zr O Zr O O", "tags": "000001011011011100101010101100101100001101100101011011011110000110100100221222121111112221212121122121112212111222111122122112111222222112212211111111111111111111111", "positions_angstrom": [[2.89, 8.423, 6.066], [7.888, 6.806, 6.414], [8.286, 2.009, 7.392], [9.665, 8.575, 5.918], [4.387, 8.602, 5.49], [3.464, 4.474, 17.108], [6.776, 9.222, 8.947], [4.092, 3.486, 10.082], [4.358, 6.219, 14.468], [8.072, 8.752, 8.083], [9.266, 0.219, 12.552], [9.422, 4.469, 10.917], [1.938, 3.24, 7.133], [7.066, 0.065, 9.747], [6.002, 6.762, 12.347], [8.78, 5.73, 10.192], [1.843, 8.073, 8.607], [3.144, 2.26, 6.653], [6.005, 6.74, 10.743], [1.388, 6.0, 6.608], [5.974, 2.104, 10.857], [4.971, 0.527, 5.901], [1.504, 2.554, 10.911], [1.742, 9.541, 5.708], [7.156, 5.684, 10.405], [8.966, 5.626, 8.602], [9.368, 7.142, 10.863], [5.679, 6.902, 13.913], [0.643, 9.047, 8.066], [0.4, 2.81, 6.829], [0.842, 1.148, 10.222], [2.182, 4.626, 6.37], [0.713, 7.834, 12.901], [9.371, 1.138, 13.896], [7.006, 9.18, 5.656], [5.868, 2.868, 6.345], [1.496, 6.551, 8.139], [10.315, 5.756, 6.31], [3.086, 6.619, 10.884], [6.361, 8.149, 10.061], [8.16, 8.385, 6.489], [6.631, 0.674, 11.163], [5.69, 10.206, 12.062], [10.125, 0.452, 6.438], [8.85, 5.644, 6.979], [2.041, 0.113, 10.145], [0.329, 9.528, 6.528], [4.524, 6.35, 10.187], [4.987, 1.571, 8.404], [7.986, 1.001, 11.943], [2.219, 7.827, 10.152], [9.874, 1.693, 7.41], [8.766, 7.173, 16.752], [3.233, 7.28, 12.322], [2.157, 7.042, 5.63], [1.104, -0.06, 14.317], [5.402, 10.057, 13.682], [2.31, 5.147, 10.942], [10.484, 0.532, 11.526], [5.635, 9.435, 7.82], [4.702, 1.822, 6.812], [6.578, 3.609, 8.706], [3.113, 8.473, 7.683], [9.69, 7.521, 12.433], [8.214, 9.741, 15.797], [1.97, 3.516, 8.718], [2.479, 3.671, 10.21], [10.328, 1.296, 8.895], [8.047, 4.34, 6.515], [5.404, 2.738, 9.482], [7.188, 3.207, 7.237], [5.518, 9.542, 6.207], [3.552, 1.791, 22.317], [10.551, 0.32, 23.71], [3.28, 4.646, 20.069], [7.047, 1.79, 22.321], [5.296, 4.278, 24.087], [5.302, 6.719, 24.138], [8.187, 4.192, 17.47], [5.303, 9.527, 24.083], [1.688, 8.464, 20.469], [6.06, 6.405, 17.25], [0.138, 8.618, 18.406], [3.597, 9.912, 20.015], [7.185, 1.6, 17.315], [10.354, 4.61, 20.043], [10.548, 4.318, 22.13], [10.546, 7.042, 22.324], [10.556, 9.569, 22.126], [8.495, 0.496, 19.701], [1.804, 9.524, 24.081], [6.953, 9.795, 20.075], [3.549, 4.319, 22.131], [1.779, 1.881, 18.715], [10.549, 1.793, 22.324], [5.14, 7.11, 18.865], [10.543, 0.88, 18.49], [3.55, 7.039, 22.327], [8.797, 4.278, 24.085], [4.884, 3.909, 16.526], [7.054, 7.038, 22.318], [1.743, 7.317, 18.84], [8.957, 7.296, 18.81], [5.365, 0.427, 20.085], [1.804, 1.466, 24.133], [3.552, 0.32, 23.708], [0.724, 1.762, 15.074], [8.795, 6.722, 24.144], [1.774, 5.846, 20.268], [3.368, 5.873, 18.043], [9.036, 3.064, 20.311], [3.556, 9.564, 22.126], [7.05, 5.572, 23.714], [8.798, 2.908, 22.612], [1.823, 3.16, 20.474], [3.247, 3.435, 18.382], [8.818, 5.836, 20.076], [9.042, 9.099, 12.745], [7.048, 0.322, 23.712], [8.799, 8.158, 22.609], [1.781, 0.479, 20.286], [1.797, 4.274, 24.086], [8.803, 9.531, 24.077], [0.214, 3.435, 18.348], [7.88, 1.301, 15.511], [1.799, 8.155, 22.609], [3.848, 10.249, 13.963], [8.898, 8.564, 20.464], [3.362, 0.614, 18.41], [5.297, 1.471, 24.14], [5.298, 2.91, 22.612], [5.302, 8.156, 22.61], [1.793, 6.716, 24.139], [7.05, 9.568, 22.129], [10.545, 5.57, 23.715], [8.902, 2.186, 18.462], [5.031, 5.566, 20.038], [1.8, 2.908, 22.61], [3.546, 5.57, 23.717], [2.304, 4.504, 16.032], [8.797, 1.471, 24.139], [7.051, 4.316, 22.13], [10.483, 9.978, 19.996], [7.077, 8.291, 18.588], [0.471, 3.597, 14.191], [5.288, 8.388, 20.496], [9.241, 6.288, 13.37], [2.157, 5.863, 14.01], [8.959, 3.896, 13.0], [0.171, 6.05, 18.399], [10.308, 4.887, 16.455], [3.5, 8.345, 18.629], [10.349, 8.699, 15.482], [5.897, 8.55, 14.195], [4.479, 0.915, 16.522], [6.894, 6.372, 14.871], [7.519, 3.356, 14.849], [6.198, 0.705, 14.492], [2.246, 9.583, 12.32], [5.423, 9.396, 16.796], [6.723, 4.706, 16.26], [9.669, 1.987, 16.308], [6.906, 8.216, 16.308], [1.055, 6.889, 15.715], [2.038, 1.734, 16.51]]}, "run_times": ["melt and quench of 2 cells with the learned potential PET-MAD, 64 runs (165 atoms): 2,070 to 5,464 s each on 4 vCPUs (AMD EPYC, Intel Xeon).", "r²SCAN relaxation, 128 runs (165 atoms): 116 to 907 s each on 16 vCPUs (AMD EPYC, Intel Xeon).", "HSE06 single point, 4 runs (165 atoms): 551 to 879 s each on 16 vCPUs (AMD EPYC, Intel Xeon)."]}